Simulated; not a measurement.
{"formula": "NbRu2Au", "space_group": "P4/mmm", "property": "relaxed structure and formation energy", "method": {"name": "r²SCAN", "program": "our DFT code", "known_error": "On alloys and other crystals with few anions or none in our tests, it missed measured formation enthalpies by 0.05 eV per atom and volumes by 1.5% on average. Its competing phases and elements may have used any of our builds. Put on one zero, their energies agreed within 0.13 meV per atom in nine of ten, but about one magnetic run in fifty ended in another state."}, "notes": ["A learned potential took the relaxation's first steps, and DFT finished it. No distortion of lower symmetry was looked for, except any that an order of spins or orbitals brings, so the crystal may be unstable against one.", "The values with spin–orbit coupling rest on a further run, with no atom moved. All the others leave it out. In our tests on six compounds, our DFT code and VASP differed by 0.01 eV per atom on average in the coupling's effect on the formation energy.", "The hull is built from a list of measured and predicted phases of these elements, in the same method. Most of those were relaxed by a learned potential and then loosely by DFT, which in a few left the potential's cell as it was.", "In our tests the cohesive energies of 22 transition metals missed by 0.4 eV per atom on average, and a compound carries its elements' errors in proportion.", "The states at the Fermi level are averaged over about 0.1 eV.", "The formation energy is relative to bcc Nb, hcp Ru and fcc Au.", "Our list of phases has no other structure of this formula, so none was compared."], "values": {"formation_energy_eV_per_atom": -0.142, "energy_above_hull_meV_per_atom": 53, "cohesive_energy_eV_per_atom": 5.75, "band_gap_eV": 0.0, "states_at_fermi_level_per_eV_per_atom": 0.53, "unenhanced_sommerfeld_coefficient_mJ_per_K2_per_mol_of_atoms": 1.24, "density_g_per_cm3": 13.47, "volume_Å3_per_atom": 15.16, "magnetic_order": "none", "formation_energy_with_spin_orbit_eV_per_atom": -0.17, "band_gap_with_spin_orbit_eV": 0.0, "states_at_fermi_level_with_spin_orbit_per_eV_per_atom": 0.52, "dimensions_of_bonding": 3, "is_polar": false, "nearest_neighbours_Å": {"Nb–Ru": 2.75, "Ru–Au": 2.75}, "neighbours": {"Nb": "8 Ru at 2.75 Å and 4 Au at 2.84 Å [cuboctahedron]", "Ru": "4 Nb at 2.75 Å, 4 Au at 2.75 Å and 4 Ru at 2.84 Å [cuboctahedron]", "Au": "8 Ru at 2.75 Å and 4 Nb at 2.84 Å [cuboctahedron]"}, "shortest_distances_of_other_pairs_Å": {"Nb–Nb": 3.76, "Au–Au": 3.76}, "lowest_mixture_of_other_formulas": [{"formula": "Nb3Ru5", "space_group": "Pbam", "share_of_atoms": 0.667, "formation_energy_eV_per_atom": -0.292, "structure_is_from": "our own calculations"}, {"formula": "Au", "share_of_atoms": 0.25}, {"formula": "Ru", "share_of_atoms": 0.083}], "energy_above_that_mixture_meV_per_atom": 53}, "structure": {"cell": {"a": 4.018, "c": 3.757}, "sites": [["Nb", "1a", 0, 0, 0], ["Ru", "2e", 0, 0.5, 0.5], ["Au", "1c", 0.5, 0.5, 0]], "relaxed_in": "r²SCAN", "before_relaxation": {"source": "a calculated one from the Alexandria database", "space_group": "P4/mmm", "cell": {"a": 4.054, "c": 3.791}, "sites": [["Nb", "1a", 0, 0, 0], ["Ru", "2e", 0, 0.5, 0.5], ["Au", "1c", 0.5, 0.5, 0]]}}, "notes_on_the_results": {"notes": ["No lower state came from starting with parallel or opposed spins."]}, "run_times": {"relaxation_and_ground_state": ["The learned potential PET-MAD, first guess at the structure, which DFT may not use (4 atoms): 9 s on 4 vCPUs (AMD EPYC).", "Our DFT code, r²SCAN single point, 12 runs: from 5 s (4 atoms, 500 k-points, light settings) to 18 s (8 atoms, 250 k-points, spin-polarised, light settings) on 4 vCPUs (AMD EPYC), summing to 1.9 min.", "Our DFT code, r²SCAN relaxation (4 atoms, 588 k-points, 4 steps): 10 s on 4 vCPUs (AMD EPYC).", "Our DFT code, r²SCAN relaxation (4 atoms, 3,528 k-points, 4 steps): 10 s on 16 vCPUs (AMD EPYC).", "Our DFT code, r²SCAN single point with band energies (4 atoms, 686 k-points, bands at 295 k-points): 10 s on 4 vCPUs (AMD EPYC).", "Our DFT code, r²SCAN single point with density of states (4 atoms, 2,304 k-points): 17 s on 4 vCPUs (AMD EPYC).", "Our DFT code, r²SCAN+SOC single point with density of states (4 atoms, 2,304 k-points): 14 s on 16 vCPUs (AMD EPYC).", "Together these used 17 vCPU-minutes."]}}